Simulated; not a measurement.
{"material": "amorphous SiO₂/largely crystalline HfO₂ with an oxide layer of 75% Al and 25% Ti", "family": "dipole layers between amorphous silica and largely crystalline hafnia", "design": {"dopant": "Al", "codopant": "Ti", "share": 25}, "added_cations_1e14_per_cm2": {"Al": 5.44, "Ti": 1.81}, "method": "Learned potentials made this structure. NEP89 quenched the two films, and PET-MAD relaxed them, and then, with every mass set to 25 u, melted the middle of the stack at 5000 K, held it at 3200 K for 4.5 ps, cooled it to 1400 K in 9 ps and then to 100 K, and relaxed it. r²SCAN at 500 eV (PAW, Γ point, dipole correction) then relaxed it for up to 12 steps, towards 0.12 eV/Å. Atoms tagged 0 stayed where the potentials put them, and those tagged 2 moved as one body. The undoped stacks' and crystalline oxides' values were calculated beforehand in the DFT code, with the same PAW files. A threshold shift is the vacuum step of a blank, which is the same stack with a layer of HfO₂, less this stack's.", "check_against_measurements": "This method missed its check: for six elements, differences between mean shifts were 0.32 V off, where 0.25 was allowed and predicting no change gives 0.44. That supports a large change's direction, and not its size. The other quantities are unchecked. Measured with Al alone, in other stacks: +40 mV for each 10¹⁴/cm² (Suarez-Segovia et al., IEEE Electron Device Letters), and +0.12 V for 0.56 nm of its oxide (Zheng et al., IEEE Transactions on Electron Devices, 2022). Measured with Ti alone, in other stacks: about +0.25 V for 1 nm of its oxide (Maeng et al., Applied Physics Letters 96, 082905, 2010).", "limits": "There is no silicon channel, gate metal or fixed charge, and the layer was put at the interface by hand. The potentials have no explicit long-range electrostatics. PET-MAD's energies favour large dipoles more than r²SCAN's do, so it probably exaggerates differences between layers. The slab's free faces can set its gap. The melt's height is fixed by an assumed volume for each oxide, which the added thickness mostly repeats.", "note": "This is one small glass. Its step scatters from glass to glass by 0.6 to 1.2 V, depending on the layer, so only the mean of many is a prediction. A state's shares are as the DFT code divides it among the atoms, and another division would give other shares.", "zero_of_the_shifts": "The blank only adds HfO₂ to HfO₂, which should shift nothing, yet its vacuum step lies 0.26 ± 0.05 V from that of the stack with no layer, for an unknown cause. So the zero of these shifts is unsure by about that much, and those from the blank were mostly more negative than the measured ones.", "threshold_shift_of_all_cells_V": {"mean": 0.167, "standard_error": 0.069, "cells": 128, "mean_from_the_stack_with_no_layer": 0.431}, "r2SCAN": {"vacuum_step_hafnia_less_silica_eV": -0.82, "slab_gap_eV": 3.625, "highest_filled_state_shares": {"O": 0.96, "Si": 0.0, "Hf": 0.04, "Al": 0.0, "Ti": 0.0}, "lowest_empty_state_shares": {"O": 0.24, "Si": 0.0, "Hf": 0.07, "Al": 0.0, "Ti": 0.68}, "threshold_shift_V": -0.598, "largest_force_left_eV_per_angstrom": 0.117, "dopants": {"Al": {"effective_coordination_number": 3.87, "oxygen_bond_angstrom": 1.768, "share_of_its_oxygens_on_Si": 0.59, "share_of_its_oxygens_on_Hf": 0.5}, "Ti": {"effective_coordination_number": 4.12, "oxygen_bond_angstrom": 1.846, "share_of_its_oxygens_on_Si": 0.22, "share_of_its_oxygens_on_Hf": 0.78}}, "Si_O_Si_bridges": 39, "oxygens_on_one_Si": 18, "O_O_bonds": 0}, "structure_from_the_learned_potentials": {"cell_angstrom": [10.5, 10.5, 29.0], "elements": "O O O O O O Si O O O O O Si Si O O Si O O Si O O Si Si O O O Si O Si Si O O O O O Si O O O Si O O Si Si Si O Si Si Si Si Si O O Si Si O O O O O Si O O Si O O O O O O O Hf O Hf Hf O Hf Hf Hf O Hf O O O O O O O Hf Hf O Hf Hf O O O O Hf O O O Hf O O O O Hf O O O O O Hf O O O Hf Hf Hf O Hf O O O Hf Hf O O O O O O O O O O Hf Hf O O O Hf O O O Al O Al Al O O O O Al Al O Ti Ti Al O O O O O", "tags": "110111010000111101000011111101010110011010100010111110011111100110000001211121212222122121212111212211212112111221112111122221221122122221211122111111111111111111111", "positions_angstrom": [[9.138, 5.207, 10.319], [2.309, 8.129, 12.508], [5.738, 10.232, 6.495], [5.736, 8.796, 15.86], [5.844, 7.909, 11.064], [4.549, 1.438, 10.708], [6.43, 6.566, 7.723], [10.349, 7.042, 12.141], [1.25, 0.537, 7.608], [0.655, 1.933, 5.488], [3.642, 8.702, 6.933], [6.142, 5.999, 9.245], [6.46, 3.47, 12.986], [5.067, 6.759, 10.244], [10.061, 1.255, 9.248], [4.896, 7.008, 13.614], [0.728, 7.141, 8.124], [2.222, 1.862, 9.661], [9.621, 7.134, 5.578], [8.644, 1.46, 8.462], [10.139, 5.967, 7.882], [3.02, 0.403, 5.815], [2.33, 9.268, 16.54], [0.216, 3.799, 12.444], [7.889, 5.655, 15.551], [7.385, 3.346, 14.35], [0.392, 9.451, 11.256], [6.936, 8.907, 11.685], [0.461, 9.756, 5.382], [4.278, 5.705, 12.941], [0.999, 1.764, 8.645], [4.276, 5.836, 11.314], [2.16, 6.698, 7.472], [0.741, 7.011, 9.756], [7.25, 3.985, 11.665], [4.944, 6.432, 7.009], [1.363, 0.512, 5.992], [8.009, 2.71, 9.413], [3.491, 2.486, 18.234], [7.773, 0.113, 8.236], [3.409, 0.746, 9.807], [8.379, 9.39, 6.066], [2.774, 5.687, 13.701], [7.14, 9.61, 7.123], [4.124, 10.233, 6.873], [3.674, 7.267, 7.644], [6.04, 1.938, 12.801], [10.28, 2.947, 6.473], [9.76, 8.638, 12.033], [0.181, 2.138, 16.05], [1.925, 9.565, 11.844], [8.49, 3.687, 10.647], [8.408, 8.474, 11.165], [0.056, 8.493, 7.529], [9.87, 8.713, 6.076], [5.433, 0.777, 11.882], [4.698, 2.674, 15.451], [6.881, 8.895, 13.337], [5.17, 4.398, 13.245], [6.647, 10.423, 11.197], [0.985, 4.946, 11.493], [9.252, 5.818, 6.525], [8.962, 2.128, 7.011], [7.666, 0.379, 15.383], [10.482, 6.009, 10.782], [9.746, 4.379, 5.882], [3.961, 7.389, 9.239], [6.796, 8.162, 7.786], [7.65, 5.815, 6.931], [4.055, 0.388, 8.366], [0.745, 3.134, 7.788], [2.839, 9.922, 10.537], [5.22, 6.644, 22.087], [1.596, 3.897, 19.742], [6.608, 2.021, 15.975], [3.434, 7.579, 19.303], [5.22, 2.76, 23.561], [8.867, 10.416, 17.299], [3.47, 4.056, 23.191], [2.875, 6.088, 15.904], [1.72, 2.76, 23.563], [6.971, 9.307, 23.188], [10.47, 0.277, 21.802], [6.97, 2.806, 21.606], [8.654, 1.904, 20.016], [5.223, 8.012, 23.558], [5.22, 10.452, 23.613], [4.743, 5.599, 16.045], [3.468, 2.805, 21.606], [0.922, 5.324, 18.466], [3.47, 9.306, 23.188], [3.048, 9.251, 15.111], [6.968, 4.056, 23.19], [0.002, 2.517, 19.454], [5.21, 1.323, 19.922], [6.784, 6.526, 17.968], [3.47, 0.278, 21.799], [7.209, 9.375, 18.194], [8.718, 6.642, 22.088], [10.474, 8.056, 21.602], [1.558, 6.742, 19.974], [10.414, 1.519, 17.544], [10.47, 9.304, 23.19], [1.702, 1.319, 19.998], [3.471, 5.529, 21.801], [5.194, 0.775, 16.867], [6.645, 3.627, 17.307], [1.72, 6.642, 22.086], [1.696, 4.831, 16.706], [9.839, 4.696, 13.458], [9.507, 9.14, 13.509], [8.721, 8.011, 23.559], [8.72, 10.453, 23.618], [6.786, 2.539, 19.337], [0.947, 7.02, 14.988], [3.305, 5.619, 18.611], [10.471, 2.804, 21.608], [4.781, 8.854, 14.18], [0.125, 8.3, 19.531], [3.659, 3.954, 19.645], [9.842, 4.183, 18.67], [5.221, 1.393, 22.088], [3.471, 8.055, 21.604], [1.72, 5.202, 23.614], [5.22, 5.202, 23.615], [7.015, 7.783, 19.423], [1.72, 1.392, 22.09], [8.722, 2.761, 23.563], [2.083, 9.198, 19.5], [9.812, 3.46, 15.909], [8.716, 5.202, 23.617], [6.969, 5.528, 21.801], [2.821, 7.792, 17.184], [6.974, 8.057, 21.603], [1.72, 8.01, 23.557], [6.973, 0.28, 21.8], [1.721, 10.451, 23.616], [3.328, 0.391, 19.289], [10.469, 4.056, 23.192], [2.811, 0.126, 17.322], [5.222, 6.976, 20.049], [10.284, 1.085, 14.879], [8.722, 1.393, 22.091], [10.468, 5.528, 21.803], [5.598, 4.071, 19.72], [0.032, 7.112, 17.806], [1.256, 1.377, 13.937], [4.621, 10.298, 12.841], [5.677, 9.646, 17.356], [8.117, 9.374, 14.566], [0.734, 9.345, 16.549], [4.623, 9.222, 18.749], [8.818, 7.164, 19.975], [9.689, 2.968, 11.472], [1.395, 6.846, 13.282], [10.384, 7.842, 16.171], [8.833, 8.67, 16.037], [6.481, 5.387, 16.661], [3.576, 1.859, 16.518], [8.829, 4.383, 14.829], [9.646, 9.858, 18.998], [7.582, 1.43, 17.711], [1.93, 0.204, 12.946], [1.847, 2.086, 15.637], [1.293, 2.858, 13.08]]}, "structure_after_r2SCAN": {"cell_angstrom": [10.5, 10.5, 29.0], "elements": "O O O O O O Si O O O O O Si Si O O Si O O Si O O Si Si O O O Si O Si Si O O O O O Si O O O Si O O Si Si Si O Si Si Si Si Si O O Si Si O O O O O Si O O Si O O O O O O O Hf O Hf Hf O Hf Hf Hf O Hf O O O O O O O Hf Hf O Hf Hf O O O O Hf O O O Hf O O O O Hf O O O O O Hf O O O Hf Hf Hf O Hf O O O Hf Hf O O O O O O O O O O Hf Hf O O O Hf O O O Al O Al Al O O O O Al Al O Ti Ti Al O O O O O", "tags": "110111010000111101000011111101010110011010100010111110011111100110000001211121212222122121212111212211212112111221112111122221221122122221211122111111111111111111111", "positions_angstrom": [[9.232, 5.154, 10.28], [2.394, 7.966, 12.392], [5.738, 10.232, 6.495], [5.966, 8.642, 15.783], [5.879, 7.885, 11.042], [4.571, 1.374, 10.743], [6.43, 6.566, 7.723], [10.412, 6.948, 12.115], [1.25, 0.537, 7.608], [0.655, 1.933, 5.488], [3.642, 8.702, 6.933], [6.142, 5.999, 9.245], [6.603, 3.388, 12.961], [5.075, 6.748, 10.23], [10.065, 1.238, 9.231], [5.03, 6.856, 13.582], [0.728, 7.141, 8.124], [2.224, 1.82, 9.671], [9.621, 7.134, 5.578], [8.644, 1.46, 8.462], [10.139, 5.967, 7.882], [3.02, 0.403, 5.815], [2.515, 9.077, 16.472], [0.386, 3.695, 12.351], [8.131, 5.564, 15.484], [7.546, 3.265, 14.31], [0.481, 9.366, 11.2], [7.032, 8.847, 11.616], [0.461, 9.756, 5.382], [4.388, 5.576, 12.883], [0.999, 1.764, 8.645], [4.338, 5.765, 11.271], [2.16, 6.698, 7.472], [0.779, 6.991, 9.742], [7.394, 3.967, 11.675], [4.944, 6.432, 7.009], [1.363, 0.512, 5.992], [8.029, 2.701, 9.411], [3.724, 2.303, 18.142], [7.773, 0.113, 8.236], [3.427, 0.714, 9.818], [8.379, 9.39, 6.066], [2.894, 5.541, 13.626], [7.14, 9.61, 7.123], [4.124, 10.233, 6.873], [3.674, 7.267, 7.644], [6.228, 1.854, 12.732], [10.28, 2.947, 6.473], [9.848, 8.549, 11.971], [0.371, 2.009, 15.97], [2.015, 9.429, 11.796], [8.591, 3.65, 10.628], [8.498, 8.407, 11.083], [0.056, 8.493, 7.529], [9.87, 8.713, 6.076], [5.525, 0.707, 11.864], [4.895, 2.531, 15.378], [7.024, 8.795, 13.263], [5.272, 4.265, 13.18], [6.714, 10.355, 11.127], [1.11, 4.89, 11.417], [9.252, 5.818, 6.525], [8.962, 2.128, 7.011], [7.853, 0.256, 15.318], [10.567, 5.95, 10.756], [9.746, 4.379, 5.882], [3.961, 7.389, 9.239], [6.796, 8.162, 7.786], [7.65, 5.815, 6.931], [4.055, 0.388, 8.366], [0.745, 3.134, 7.788], [2.911, 9.849, 10.5], [5.47, 6.446, 22.011], [1.831, 3.71, 19.655], [6.811, 1.891, 15.923], [3.675, 7.389, 19.244], [5.469, 2.562, 23.484], [9.074, 10.256, 17.244], [3.72, 3.858, 23.114], [3.084, 5.956, 15.81], [1.97, 2.562, 23.486], [7.221, 9.109, 23.112], [10.72, 0.079, 21.726], [7.22, 2.608, 21.53], [8.908, 1.7, 19.942], [5.472, 7.814, 23.482], [5.47, 10.254, 23.536], [4.957, 5.485, 15.989], [3.718, 2.607, 21.529], [1.152, 5.148, 18.387], [3.72, 9.108, 23.112], [3.225, 8.975, 15.038], [7.218, 3.858, 23.114], [0.248, 2.337, 19.38], [5.458, 1.126, 19.838], [7.029, 6.396, 17.882], [3.72, 0.08, 21.722], [7.423, 9.238, 18.134], [8.968, 6.444, 22.012], [10.723, 7.859, 21.525], [1.778, 6.556, 19.896], [10.627, 1.365, 17.452], [10.72, 9.106, 23.113], [1.959, 1.143, 19.916], [3.721, 5.331, 21.725], [5.405, 0.614, 16.778], [6.872, 3.505, 17.222], [1.97, 6.444, 22.01], [1.963, 4.671, 16.635], [10.045, 4.571, 13.408], [9.618, 9.054, 13.442], [8.97, 7.813, 23.483], [8.97, 10.255, 23.541], [7.034, 2.363, 19.285], [1.097, 6.864, 14.926], [3.548, 5.44, 18.574], [10.721, 2.606, 21.532], [4.978, 8.709, 14.126], [0.359, 8.121, 19.456], [3.892, 3.764, 19.586], [10.079, 3.996, 18.588], [5.471, 1.195, 22.011], [3.721, 7.857, 21.527], [1.97, 5.004, 23.537], [5.47, 5.004, 23.538], [7.256, 7.627, 19.352], [1.97, 1.194, 22.013], [8.971, 2.563, 23.486], [2.319, 9.016, 19.441], [10.02, 3.347, 15.851], [8.966, 5.004, 23.54], [7.218, 5.33, 21.724], [3.006, 7.612, 17.141], [7.224, 7.859, 21.526], [1.97, 7.812, 23.481], [7.222, 0.082, 21.724], [1.971, 10.254, 23.539], [3.563, 0.201, 19.198], [10.719, 3.858, 23.116], [3.026, -0.063, 17.224], [5.477, 6.807, 19.974], [10.444, 1.002, 14.773], [8.972, 1.196, 22.015], [10.718, 5.33, 21.726], [5.825, 3.874, 19.658], [0.235, 6.929, 17.731], [1.415, 1.274, 13.84], [4.765, 10.24, 12.879], [5.898, 9.49, 17.28], [8.255, 9.239, 14.519], [0.921, 9.17, 16.482], [4.842, 9.033, 18.646], [9.053, 6.99, 19.9], [9.822, 2.908, 11.385], [1.508, 6.702, 13.219], [10.547, 7.674, 16.11], [9.012, 8.529, 15.969], [6.711, 5.262, 16.58], [3.778, 1.695, 16.426], [9.029, 4.262, 14.776], [9.889, 9.684, 18.92], [7.797, 1.294, 17.642], [2.072, 0.028, 12.935], [2.034, 1.936, 15.54], [1.477, 2.722, 12.919]]}, "run_times": ["melt and quench of 2 cells with the learned potential PET-MAD, 64 runs (165 atoms): 2,324 to 6,083 s each on 4 vCPUs (AMD EPYC, Intel Xeon).", "r²SCAN relaxation, 128 runs (165 atoms): 109 to 715 s each on 16 vCPUs (AMD EPYC, Intel Xeon).", "HSE06 single point, 4 runs (165 atoms): 461 to 932 s each on 16 vCPUs (AMD EPYC, Intel Xeon)."]}